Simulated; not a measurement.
{"formula": "Mg2SiO4", "space_group": "Fd-3m", "property": "relaxed structure and formation energy", "method": {"name": "r²SCAN", "program": "dft", "known_error": "On oxides and halides in our tests, it missed measured formation enthalpies by 0.07 eV per atom and volumes by 1% on average. Its competing phases and elements may have used any of our builds. Put on one zero, their energies agreed within 0.13 meV per atom in nine of ten, but about one magnetic run in fifty ended in another state."}, "notes": ["A learned potential took the relaxation's first steps, and DFT finished it. No distortion of lower symmetry was looked for, except any that an order of spins or orbitals brings, so the crystal may be unstable against one.", "The hull is built from a list of measured and predicted phases of these elements, in the same method. Most of those were relaxed by a learned potential and then loosely by DFT, which in a few left the potential's cell as it was.", "The formation energy is relative to hcp Mg, diamond Si and O₂ molecules.", "A real form can lie above another if it is made at high pressure or temperature. DFT can also misrank two forms, as r²SCAN puts rutile above anatase, and hcp Co above bcc.", "The gap in r²SCAN is typically 20 to 30% too narrow, by our tests."], "structure": {"origin_choice": 2, "cell": {"a": 8.061}, "sites": [["Mg", "16c", 0, 0, 0], ["Si", "8b", 0.375, 0.375, 0.375], ["O", "32e", 0.2558, 0.2558, 0.2558]], "relaxed_in": "r²SCAN", "before_relaxation": {"source": "a calculated one from the Materials Project", "space_group": "Fd-3m", "origin_choice": 2, "cell": {"a": 8.153}, "sites": [["Mg", "16c", 0, 0, 0], ["Si", "8b", 0.375, 0.375, 0.375], ["O", "32e", 0.2559, 0.2559, 0.2559]]}}, "values": {"formation_energy_eV_per_atom": -3.024, "energy_above_hull_meV_per_atom": 55, "cohesive_energy_eV_per_atom": 5.8, "band_gap_eV": 5.96, "gap_is_direct": true, "least_direct_gap_eV": 5.96, "density_g_per_cm3": 3.57, "volume_Å3_per_atom": 9.36, "magnetic_order": "none", "dimensions_of_bonding": 3, "is_polar": false, "nearest_neighbours_Å": {"Si–O": 1.66, "Mg–O": 2.06}, "neighbours": {"Mg": "6 O at 2.06 Å [MgO₆ octahedron]", "Si": "4 O at 1.66 Å [SiO₄ tetrahedron]", "O": "1 Si at 1.66 Å and 3 Mg at 2.06 Å"}, "shortest_distances_of_other_pairs_Å": {"Mg–Mg": 2.85, "Mg–Si": 3.34, "Si–Si": 3.49}, "lowest_mixture_of_other_formulas": [{"formula": "Mg14Si5O24", "space_group": "Pbam", "share_of_atoms": 0.682, "formation_energy_eV_per_atom": -3.043}, {"formula": "MgSiO3", "space_group": "P2_1/c", "share_of_atoms": 0.318, "formation_energy_eV_per_atom": -3.069, "structure_is_from": "the Materials Project"}], "energy_above_that_mixture_meV_per_atom": 27}, "measured": ["The measured enthalpy of formation is −3.15 eV per atom, by fitting phase equilibria and calorimetry, taken here to be of the form with space group Fd-3m (assessed by Holland and Powell, 2011). A value from equilibria is for the temperatures at which they were measured, unless it has been carried over to 298 K.", "The measured bulk modulus is 185 GPa, by Brillouin spectroscopy, on a single crystal (Jackson et al., American Mineralogist, 2000).", "The measured isotropic shear modulus is 120.4 GPa, by Brillouin spectroscopy, on a single crystal (Jackson et al., American Mineralogist, 2000).", "The measured longitudinal speed of sound is 9.86 km/s, at room temperature, by ultrasonic interferometry, on a polycrystal (Li, American Mineralogist, 2003).", "The measured transverse speed of sound is 5.78 km/s, at room temperature, by ultrasonic interferometry, on a polycrystal (Li, American Mineralogist, 2003).", "The measured heat capacity is 16.38 J/(K·mol of atoms), at 301 K, by thermal relaxation calorimetry (quoted by Kojitani et al., American Mineralogist, 2012).", "The measured standard entropy is 11.81 J/(K·mol of atoms), at 298 K, by thermal relaxation calorimetry (Akaogi et al., Physics and Chemistry of Minerals, 2007).", "The measured elastic constants are C₁₁ = 327 GPa, C₁₂ = 112 GPa and C₄₄ = 126 GPa, at room temperature, by Brillouin spectroscopy, on a single crystal (Weidner et al., Journal of Geophysical Research, 1984).", "A measured enthalpy of formation is usually for about 298 K, and from the elements in their standard states. It includes zero-point motion and the heat that the compound and its elements take up from 0 K, which a calculated formation energy leaves out.", "Measured on Mg2SiO4 (forsterite, Pnma): band gap 8.7 eV (300 K, normal-incidence specular reflectance).", "Measured on Mg2SiO4 (forsterite, Pnma): band gap 8.4 eV (single crystal).", "Measured on Mg2SiO4 (forsterite, Pnma): band gap 8.8 eV (298 K, approximate value).", "Measured: density 3549 kg/m³ (spinel).", "Measured: density 3.563 g/cm³ (γ (ringwoodite), 298 K).", "Measured: density 3.55 g/cm³ (ringwoodite (γ, spinel)).", "Measured: formation enthalpy -512 kcal/mol (spinel, 298 K).", "Measured: formation enthalpy -3.18 eV/atom (spinel, 298 K).", "Measured: formation enthalpy -2133.2 kJ/mol (γ (spinel), 298 K, assessed from calorimetry and phase equilibria).", "Measured on Mg2SiO4 (forsterite, Pnma): optical gap 7.5 eV (single crystal, onset of absorption, possibly excitonic, band gap may be higher, optical transmission).", "Measured: volume 9.36 Å³/atom (diffraction)."], "notes_on_the_results": {"notes": ["Through its 6 O, Mg shares edges with 6 Mg, and corners with 6 Si. Through its 4 O, Si shares corners with 12 Mg.", "The crystal lies 55 meV per atom above another structure of this formula, a measured one (COD 9014297) in space group Pnma. That structure has a formation energy of −3.079 eV per atom and 10.3 Å³ per atom, and is listed with 28 atoms in its primitive cell. On its own mesh of k-points, that structure's gap is 5.7 eV in r²SCAN.", "The relaxed crystal is itself among the listed phases, one from the Materials Project, and the Materials Project or the COD lists a sample in its space group.", "No moments survive from a start with parallel spins.", "The band gap is direct, at Γ. The valence bands are as high at a point near k = (0.29, 0.29, 0), to within 0.01 eV. Here k is in the reciprocal axes of the conventional cell."]}, "run_times": {"relaxation_and_ground_state": ["r²SCAN single point, 2 runs (14 atoms): 3 s (4×4×4 k-mesh, spin-polarised) and 4 s (7×7×7 k-mesh) on 4 vCPUs (Intel Xeon 6975P-C).", "r²SCAN relaxation (14 atoms, 4×4×4 k-mesh, 2 steps): 5 s on 4 vCPUs (Intel Xeon 6975P-C).", "r²SCAN single point with band energies, 2 runs (14 atoms, 4×4×4 k-mesh): 4 s (bands at 33 k-points) and 6 s (bands at 11 k-points) on 4 vCPUs (Intel Xeon).", "Together these used 88 vCPU-seconds."]}}